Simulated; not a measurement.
{"material": "Hf0.5Zr0.5O2 with Y on 12.5% of the cation sites and Nb on 12.5% of the cation sites, stress-free", "series": ["Hf0.5Zr0.5O2 with 4 X on cation sites and 4 Nb on cation sites, in a cell of 32 formula units, stress-free: the element X changes", "Hf0.5Zr0.5O2 with n Y on cation sites and n Nb on cation sites, in a cell of 32 formula units, stress-free: the number n changes", "Fluorite oxides with 4 Y on cation sites and 4 Nb on cation sites, in a cell of 32 formula units, stress-free: the host changes"], "method": "Plane-wave PAW DFT in our DFT code, with static nuclei, in a neutral periodic cell of 32 formula units, Hf12Zr12Y4Nb4O64. Structures were searched with the learned potential PET-MAD, which also proposed the steps, and relaxed on r²SCAN+rVV10's forces at the k-point (¼, ¼, ¼). Values in r²SCAN, PBEsol and LDA are each relaxed again in that functional, on its own lattice, and HSE06's are single points on the r²SCAN+rVV10 structures. Energies, gaps and charges are taken on four k-points that include Γ, after a search for lower electronic states, which also tries spin in the main method, and in the others if the gap is narrow. A gap is between the last filled and the first empty level there, a defect's included. The smooth cutoff is centred at 570 eV, or 510 eV in HSE06. The cell's edges are free and its angles held, but for the monoclinic phase's own. The polar phase's long axis is a, its polar and spacer layers alternate along b, and its polar axis is c. Space groups are those of the pure oxides. Each phase was tested for a plateau by relaxing its atoms further, towards 0.001 eV/Å, and then its cell if they moved, and any fall of over 0.5 meV per formula unit was kept. The cations are in one fixed quasi-random arrangement. Coordinations are Hoppe's effective ones, with their weighted bond lengths. The search for the tetragonal phase leans against forms in which Hf and Zr lose their eighth bond, and of two searches for a sevenfold phase, one that keeps it whole is preferred to one that half collapses. Two cells' levels are lined up by the mean electrostatic potential at their O atoms. There is no vibrational, surface or interface energy.", "known_errors": ["The checks against measurements give mean differences, for r²SCAN+rVV10 unless another method is named. Our marks were set beforehand. A value's is in brackets, and changes between compositions or stresses have to be within 50% of their size, with 80% going the right way.", "The polar phase's lattice constants, against measured ones of HfO2 with Ce, Y or Zr and of ZrO2: 0.6% off on 16 values (mark 1%). This met our marks.", "The HSE06 gap, against a film of Hf0.5Zr0.5O2: 6% too high on 1 value (mark 10%). This met our marks.", "The tetragonal phase's energy over the monoclinic's at 0 K, against the heats of that change in hot HfO2 and ZrO2: 28% too high on 2 values (mark 30%); the change is 98% off. This missed our marks.", "Whether the dopants with which one lab found a high remanent polarisation (Y, La, Sr, Ba, Nd, Sm and Er) favour polar over monoclinic HfO2, at 6.25%, more than those with a low one (Al, Ga, In, Mg, Co and Ni): 42 of 42 pairs go the right way. This met our marks. The order within either group wasn't tested.", "Which way HfO2's phases move with more Y, Sr, Ba, Mg or Ce, against experiment: 5 of 6 go the right way. This met our marks. The wrong one is Mg's.", "Other dopants weren't checked, nor the effects of vacancies or strain.", "VASP's r²SCAN+rVV10 differs by 6% on 23 energies (of 36 meV per formula unit on average).", "In undoped crystals, on 33 energies (of 47 meV per formula unit on average), the differences from the RPA are 6% for r²SCAN+rVV10, 33% for r²SCAN, 13% for PBEsol, 35% for LDA and 50% for HSE06.", "A doped cell's stress-free phases are searched twice, the second time harder. So a lower form may remain.", "Another quasi-random arrangement of the dopants changed 84 energies between phases by 24% on average, and 28 meV per formula unit at most."], "energy_over_the_polar_phase_meV_per_formula_unit": {"monoclinic (P2₁/c)": {"r²SCAN+rVV10": -20.0, "r²SCAN": -35.4, "PBEsol": -38.7, "LDA": -26.8, "HSE06": -44.6, "methods_agree_on_the_sign": "yes"}, "antipolar orthorhombic (Pbca)": {"r²SCAN+rVV10": -13.1, "r²SCAN": -8.2, "PBEsol": -10.5, "LDA": -13.2, "HSE06": -5.2, "methods_agree_on_the_sign": "yes"}, "tetragonal (P4₂/nmc)": {"r²SCAN+rVV10": -7.6, "r²SCAN": -6.5, "PBEsol": -4.5, "LDA": -10.7, "HSE06": -9.5, "methods_agree_on_the_sign": "yes"}}, "lowest_of_these": {"r²SCAN+rVV10": "monoclinic", "r²SCAN": "monoclinic", "PBEsol": "monoclinic", "LDA": "monoclinic", "HSE06": "monoclinic"}, "r²SCAN+rVV10_over_the_polar_phase_in_two_other_quasi_random_arrangements_searched_once_meV_per_formula_unit": [{"monoclinic": -35.9, "antipolar": -14.1, "tetragonal": 18.9, "Pbcn": 54.2}, {"monoclinic": -28.5, "antipolar": -12.3, "tetragonal": 7.1}], "changes": {"from": "Hf0.5Zr0.5O2, stress-free", "the monoclinic (P2₁/c) phase's energy over the polar phase's, in meV per formula unit": {"r²SCAN+rVV10": 18.9, "r²SCAN": 20.3, "PBEsol": 17.7, "LDA": 17.4, "HSE06": 21.0, "methods_agree_on_the_sign": "yes"}, "the antipolar orthorhombic (Pbca) phase's energy over the polar phase's, in meV per formula unit": {"r²SCAN+rVV10": 3.7, "r²SCAN": 4.8, "PBEsol": 3.5, "LDA": 2.7, "HSE06": 5.3, "methods_agree_on_the_sign": "yes"}, "the tetragonal (P4₂/nmc) phase's energy over the polar phase's, in meV per formula unit": {"r²SCAN+rVV10": -61.5, "r²SCAN": -62.9, "PBEsol": -55.0, "LDA": -49.9, "HSE06": -63.7, "methods_agree_on_the_sign": "yes"}, "the polar phase's gap, in eV": {"r²SCAN+rVV10": -1.12, "r²SCAN": -1.09, "PBEsol": -0.99, "LDA": -1.0, "HSE06": -1.17, "methods_agree_on_the_sign": "yes"}, "the polar phase's last filled and first empty levels, in eV": {"HSE06": [0.07, -1.1]}}, "phases": {"polar orthorhombic (Pca2₁)": {"search": "PET-MAD relaxed 51 starts, of which 51 kept this phase, and r²SCAN+rVV10 refined 2.", "r²SCAN+rVV10": {"a_b_c_A": [5.266, 5.058, 5.086], "volume_per_cation_site_A3": 33.87, "by_element": {"Y": {"coordination": 6.7, "bond_A": 2.257, "bader_charge_e": 2.25}, "Hf": {"coordination": 6.7, "bond_A": 2.133, "bader_charge_e": 2.73}, "Zr": {"coordination": 6.7, "bond_A": 2.145, "bader_charge_e": 2.69}, "Nb": {"coordination": 6.3, "bond_A": 2.036, "bader_charge_e": 2.87}, "O": {"coordination": 3.3, "bond_A": 2.13, "bader_charge_e": -1.34}}, "mean_anion_shifts_from_fluorite_A": {"tetragonal_along_a": 0.357, "polar_along_c": 0.284, "antipolar_along_c": 0.277}, "rms_shift_from_the_pure_phase_A": 0.1}, "r²SCAN": {"a_b_c_A": [5.286, 5.071, 5.102]}, "PBEsol": {"a_b_c_A": [5.256, 5.052, 5.078]}, "LDA": {"a_b_c_A": [5.208, 5.014, 5.035]}, "gap_eV": {"r²SCAN+rVV10": 3.46, "r²SCAN": 3.49, "PBEsol": 3.04, "LDA": 3.05, "HSE06": 4.55}}, "monoclinic (P2₁/c)": {"search": "PET-MAD relaxed 51 starts, of which 51 kept this phase, and r²SCAN+rVV10 refined 2.", "r²SCAN+rVV10": {"a_b_c_A": [5.278, 5.121, 5.23], "angles_deg": [90.0, 90.0, 99.1], "volume_per_cation_site_A3": 34.9, "by_element": {"Y": {"coordination": 6.7, "bond_A": 2.246, "bader_charge_e": 2.23}, "Hf": {"coordination": 6.7, "bond_A": 2.131, "bader_charge_e": 2.72}, "Zr": {"coordination": 6.7, "bond_A": 2.14, "bader_charge_e": 2.68}, "Nb": {"coordination": 6.4, "bond_A": 2.041, "bader_charge_e": 2.88}, "O": {"coordination": 3.3, "bond_A": 2.131, "bader_charge_e": -1.33}}}, "r²SCAN": {"a_b_c_A": [5.331, 5.15, 5.22], "angles_deg": [90.0, 90.0, 99.4]}, "PBEsol": {"a_b_c_A": [5.294, 5.126, 5.211], "angles_deg": [90.0, 90.0, 99.5]}, "LDA": {"a_b_c_A": [5.229, 5.078, 5.182], "angles_deg": [90.0, 90.0, 99.4]}, "gap_eV": {"r²SCAN+rVV10": 3.31, "r²SCAN": 3.29, "PBEsol": 2.87, "LDA": 2.89, "HSE06": 4.38}, "last_filled_and_first_empty_levels'_shifts_from_the_polar_phase_eV": {"HSE06": [-0.01, -0.18]}}, "antipolar orthorhombic (Pbca)": {"search": "PET-MAD relaxed 51 starts, of which 51 kept this phase, and r²SCAN+rVV10 refined 2.", "r²SCAN+rVV10": {"a_b_c_A": [5.248, 5.028, 5.087], "volume_per_cation_site_A3": 33.56, "by_element": {"Y": {"coordination": 6.8, "bond_A": 2.257, "bader_charge_e": 2.24}, "Hf": {"coordination": 6.8, "bond_A": 2.137, "bader_charge_e": 2.73}, "Zr": {"coordination": 6.8, "bond_A": 2.148, "bader_charge_e": 2.69}, "Nb": {"coordination": 6.5, "bond_A": 2.048, "bader_charge_e": 2.88}, "O": {"coordination": 3.3, "bond_A": 2.134, "bader_charge_e": -1.34}}}, "r²SCAN": {"a_b_c_A": [5.258, 5.042, 5.103]}, "PBEsol": {"a_b_c_A": [5.241, 5.022, 5.079]}, "LDA": {"a_b_c_A": [5.201, 4.983, 5.036]}, "gap_eV": {"r²SCAN+rVV10": 3.37, "r²SCAN": 3.37, "PBEsol": 2.97, "LDA": 2.97, "HSE06": 4.46}, "last_filled_and_first_empty_levels'_shifts_from_the_polar_phase_eV": {"HSE06": [-0.06, -0.15]}}, "tetragonal (P4₂/nmc)": {"search": "PET-MAD relaxed 51 starts, of which 51 kept this phase, and r²SCAN+rVV10 refined 2.", "r²SCAN+rVV10": {"a_b_c_A": [5.108, 5.188, 5.095], "volume_per_cation_site_A3": 33.76, "by_element": {"Y": {"coordination": 7.8, "bond_A": 2.312, "bader_charge_e": 2.27}, "Hf": {"coordination": 6.8, "bond_A": 2.145, "bader_charge_e": 2.74}, "Zr": {"coordination": 6.7, "bond_A": 2.151, "bader_charge_e": 2.7}, "Nb": {"coordination": 4.3, "bond_A": 1.917, "bader_charge_e": 2.84}, "O": {"coordination": 3.1, "bond_A": 2.127, "bader_charge_e": -1.34}}, "rms_shift_from_the_pure_phase_A": 0.19, "share_of_Hf_and_Zr_with_eight_bonds_of_those_that_vacancies_allow": 1}, "r²SCAN": {"a_b_c_A": [5.119, 5.213, 5.107]}, "PBEsol": {"a_b_c_A": [5.101, 5.171, 5.087]}, "LDA": {"a_b_c_A": [5.061, 5.111, 5.046]}, "gap_eV": {"r²SCAN+rVV10": 3.72, "r²SCAN": 3.74, "PBEsol": 3.28, "LDA": 3.25, "HSE06": 4.82}, "last_filled_and_first_empty_levels'_shifts_from_the_polar_phase_eV": {"HSE06": [-0.11, 0.16]}}, "non-polar orthorhombic (Pbcn)": {"search": "PET-MAD relaxed 51 starts, of which 48 kept this phase, and r²SCAN+rVV10 refined 2.", "not_found": "In r²SCAN+rVV10 it relaxed to a structure nearer to the tetragonal phase. It ended 0.19 Å rms from the pure tetragonal phase, with 0 atoms over 0.7 Å from its sites, and 10% of the way to the polar phase. That end lies at -7.6 meV per formula unit from the polar phase."}}, "r²SCAN+rVV10_structure_of_the_polar_phase": {"cell_A": [[10.532, 0.0, 0.0], [0.0, 10.116, 0.0], [0.0, 0.0, 10.171]], "fractional_positions": {"Y": "0.0116 0.0063 0.0035; 0.4882 0.2429 0.2532; 0.5159 0.5049 0.5018; 0.7619 0.7463 0.9977", "Hf": "0.0182 0.0074 0.5012; 0.9878 0.2407 0.7517; 0.0163 0.5065 0.5005; 0.9836 0.7409 0.2535; 0.2681 0.2381 0.5001; 0.2646 0.7420 0.5016; 0.4828 0.2411 0.7495; 0.5148 0.5085 0.9992; 0.4858 0.7408 0.2502; 0.7361 0.0114 0.7503; 0.7646 0.2437 0.9983; 0.7670 0.2373 0.4974", "Zr": "0.9883 0.2428 0.2542; 0.0124 0.5072 0.0008; 0.9823 0.7422 0.7478; 0.2363 0.0082 0.2481; 0.2345 0.0094 0.7495; 0.2638 0.2386 0.9972; 0.2328 0.5079 0.7545; 0.2656 0.7431 0.0005; 0.5174 0.0137 0.9985; 0.5147 0.0069 0.4964; 0.7367 0.0102 0.2493; 0.7664 0.7406 0.4977", "Nb": "0.2326 0.5097 0.2499; 0.4822 0.7434 0.7509; 0.7325 0.5107 0.2453; 0.7342 0.5068 0.7495", "O": "0.1355 0.1526 0.1312; 0.1183 0.1423 0.3775; 0.1329 0.1440 0.6250; 0.1226 0.1510 0.8709; 0.0664 0.4172 0.1893; 0.1852 0.4096 0.4221; 0.0660 0.4081 0.6781; 0.1819 0.4111 0.9329; 0.1400 0.6390 0.1306; 0.1144 0.6419 0.3768; 0.1367 0.6403 0.6244; 0.1132 0.6424 0.8775; 0.0767 0.9017 0.1899; 0.1852 0.9085 0.4364; 0.0685 0.9094 0.6780; 0.1941 0.9092 0.9268; 0.3771 0.1055 0.1208; 0.3656 0.0943 0.3791; 0.3841 0.1039 0.6263; 0.3706 0.1070 0.8723; 0.3088 0.3586 0.1812; 0.4305 0.3251 0.4451; 0.3169 0.3420 0.6822; 0.4326 0.3418 0.9327; 0.3849 0.6039 0.1274; 0.3546 0.6055 0.3704; 0.3884 0.6177 0.6349; 0.3642 0.6081 0.8774; 0.3244 0.8408 0.1761; 0.4354 0.8327 0.4307; 0.3198 0.8388 0.6830; 0.4402 0.8363 0.9195; 0.6382 0.1404 0.1200; 0.6256 0.1383 0.3802; 0.6335 0.1410 0.6268; 0.6154 0.1565 0.8747; 0.5769 0.4180 0.1734; 0.6907 0.4028 0.4104; 0.5755 0.4087 0.6959; 0.6883 0.4181 0.9276; 0.6328 0.6396 0.1309; 0.6234 0.6464 0.3710; 0.6430 0.6420 0.6347; 0.6045 0.6411 0.8678; 0.5711 0.9049 0.1753; 0.6825 0.9072 0.4311; 0.5631 0.8963 0.6807; 0.6804 0.9259 0.9217; 0.8790 0.1221 0.1310; 0.8707 0.1035 0.3783; 0.8860 0.1121 0.6251; 0.8600 0.1153 0.8698; 0.8170 0.3567 0.1797; 0.9354 0.3368 0.4369; 0.8139 0.3506 0.6823; 0.9369 0.3369 0.9340; 0.8835 0.6045 0.1292; 0.8643 0.5991 0.3719; 0.8821 0.6021 0.6220; 0.8628 0.5901 0.8653; 0.8286 0.8492 0.1857; 0.9366 0.8350 0.4340; 0.8161 0.8450 0.6760; 0.9363 0.8309 0.9168"}}, "run_times": ["one phase's search with PET-MAD, and its r²SCAN+rVV10 relaxations in our DFT code, 20 runs (96 atoms): 133 to 865 s each on 8 vCPUs (AMD EPYC, Intel Xeon).", "tighter r²SCAN+rVV10 relaxations of the phases in our DFT code, 13 runs (96 atoms): 50 to 202 s each on 8 vCPUs (AMD EPYC, Intel Xeon).", "r²SCAN+rVV10 single points in our DFT code, with a search for lower electronic states and Bader charges (96 atoms): 1,017 s on 16 vCPUs (AMD EPYC).", "the phases, bands and saddle relaxed again in r²SCAN, in our DFT code, with steps from PET-MAD (96 atoms): 2,519 s on 8 vCPUs (AMD EPYC).", "tighter r²SCAN relaxations of the phases in our DFT code (96 atoms): 336 s on 8 vCPUs (AMD EPYC).", "r²SCAN single points in our DFT code, with a search for lower electronic states (96 atoms): 371 s on 16 vCPUs (AMD EPYC).", "the phases, bands and saddle relaxed again in PBEsol, in our DFT code, with steps from PET-MAD (96 atoms): 1,611 s on 8 vCPUs (AMD EPYC).", "tighter PBEsol relaxations of the phases in our DFT code (96 atoms): 188 s on 8 vCPUs (AMD EPYC).", "PBEsol single points in our DFT code, with a search for lower electronic states (96 atoms): 93 s on 16 vCPUs (AMD EPYC).", "the phases, bands and saddle relaxed again in LDA, in our DFT code, with steps from PET-MAD (96 atoms): 3,186 s on 8 vCPUs (AMD EPYC).", "tighter LDA relaxations of the phases in our DFT code (96 atoms): 375 s on 8 vCPUs (Intel Xeon).", "LDA single points in our DFT code, with a search for lower electronic states (96 atoms): 103 s on 16 vCPUs (Intel Xeon).", "HSE06 single points in our DFT code, with a search for lower electronic states (96 atoms): 80 s on one H200.", "r²SCAN+rVV10 single points in our DFT code, with a search for lower electronic states, 3 runs (96 atoms): 78 to 163 s each on 16 vCPUs (AMD EPYC).", "HSE06 single points in our DFT code, with a search for lower electronic states (96 atoms): 121 s on one H100."]}